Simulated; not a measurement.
{"material": "amorphous Si₅₈Y₃₇Al₅ oxynitride with 15% N", "nominal_atomic_percent": {"Al": 1.88, "N": 9.37, "O": 53.11, "Si": 21.76, "Y": 13.88}, "how_its_cells_were_made": "The learned potential PET-MAD-S 1.6 cooled 6 melts of about 98 atoms (starting temperature 3700 to 4300 K) at 82 to 94 K/ps, with its pressure corrected to DFT's, to 45% of their starting temperature, and then to 300 K in a few ps. VASP, in r²SCAN+rVV10 without spin, then relaxed each glass's atoms and volume at 0 K. Springs kept the hot anions from pairing. So fast a quench leaves more disorder than a real glass has, and the composition may really crystallise or unmix.", "cell": "Number 4 of 6. One cell's values scatter about the glass's.", "atoms_in_the_cell": {"Al": 2, "N": 9, "O": 51, "Si": 21, "Y": 13}, "structure": {"method": "A learned potential's quench, last relaxed in r²SCAN+rVV10 by our DFT code.", "cubic_cell_side_angstrom": 10.993, "positions_angstrom": {"Al": [[2.01, 2.67, 9.8], [1.92, 7.31, 8.72]], "N": [[8.97, 1.97, 10.4], [1.67, 3.46, 8.16], [3.33, 1.67, 3.89], [2.79, 8.39, 9.85], [3.59, 2.82, 10.72], [6.79, 4.02, 5.73], [3.08, 6.09, 7.84], [8.46, 3.53, 3.98], [6.15, 1.75, 4.09]], "O": [[4.07, 4.71, 5.38], [3.01, 0.67, 1.29], [7.55, 0.6, 1.84], [1.73, 10.35, 5.77], [5.56, 7.05, 8.55], [9.5, 7.62, 3.52], [7.83, 1.05, 8.32], [5.32, 4.62, 7.8], [0.69, 2.52, 5.8], [8.09, 1.43, 5.82], [5.06, 10.89, 2.63], [1.58, 7.89, 4.61], [1.32, 5.3, 6.09], [7.1, 9.43, 10.34], [3.88, 4.76, 1.68], [7.87, 3.75, 8.9], [0.64, 0.87, 7.69], [9.75, 2.91, 1.62], [9.12, 5.67, 5.73], [4.63, 10.97, 5.48], [9.26, 10.36, 6.71], [4.7, 2.43, 6.28], [7.34, 8.05, 2.07], [0.07, 3.98, 3.63], [1.2, 8.39, 7.53], [6.67, 10.16, 6.85], [10.0, 1.36, 3.67], [2.12, 5.53, 3.52], [10.72, 0.43, 0.91], [0.7, 6.01, 8.71], [4.21, 6.88, 3.29], [2.36, 6.94, 1.29], [9.95, 2.75, 7.76], [9.83, 9.06, 0.87], [2.81, 9.94, 3.36], [4.97, 0.3, 10.46], [4.41, 5.31, 10.2], [8.82, 7.46, 8.73], [8.79, 5.92, 1.58], [1.46, 9.37, 0.95], [7.19, 10.12, 3.86], [2.48, 0.87, 9.71], [4.96, 8.42, 5.45], [4.24, 8.74, 1.01], [7.36, 5.89, 10.29], [4.28, 9.7, 7.75], [0.12, 9.96, 3.88], [0.06, 9.85, 9.66], [0.59, 2.71, 10.76], [6.01, 3.53, 0.62], [7.31, 6.07, 3.85]], "Si": [[6.56, 0.42, 3.1], [9.89, 2.92, 3.27], [0.53, 2.45, 7.42], [4.52, 4.08, 0.32], [2.7, 8.37, 0.54], [5.14, 9.75, 6.38], [1.62, 5.1, 7.71], [8.26, 6.88, 2.77], [3.64, 1.14, 10.85], [8.75, 2.42, 8.8], [7.98, 4.96, 4.85], [3.44, 0.37, 2.8], [4.64, 1.49, 4.93], [10.34, 1.95, 0.39], [7.89, 0.21, 6.89], [5.18, 3.99, 6.29], [4.52, 5.8, 8.67], [7.38, 2.59, 4.9], [0.1, 9.93, 0.28], [1.59, 9.5, 4.4], [3.16, 6.03, 2.37]], "Y": [[7.99, 4.15, 0.33], [2.13, 10.3, 8.13], [8.3, 7.69, 10.89], [10.16, 8.81, 7.99], [3.32, 6.78, 5.44], [5.02, 8.95, 9.76], [0.03, 6.16, 4.42], [7.13, 0.52, 10.68], [2.13, 3.56, 4.53], [7.55, 5.79, 8.19], [9.21, 9.93, 2.8], [5.39, 8.63, 3.02], [10.83, 0.52, 5.5]]}}, "density": {"method": "The volume that VASP's r²SCAN+rVV10 gave after the learned potential's quench.", "known_error": "It was 4% from the measured density (root mean square) in 45 oxide glasses and dense films.", "g_per_cm3": 3.43}, "thermal_conductivity": {"method": "Calculated by the harmonic theory of Allen and Feldman, in r²SCAN+rVV10 without spin, by our plane-wave PAW DFT code. That relaxed the cell's atoms again at its volume, to 0.003 eV/Å, and found its force constants by perturbation theory, at 500 eV and Γ. They were interpolated to 4×4×4 wavevectors, with the long-ranged forces of the Born charges. A mode's diffusivity sums its couplings to the others by the heat flux, and we gave that sum's delta function a Gaussian's standard deviation of 1.4 meV, which is four spacings of the lower half of the modes. The modes have Bose–Einstein statistics, and the structure is frozen at every temperature. Anharmonicity, the long free paths of sound waves, any electrons' heat and a film's interfaces are left out.", "known_error": "It usually reads low, and it failed its check on films. For about 55 bulk oxide glasses at room temperature, it gave a median 0.8 of the measured value, and 0.65 to 1.1 for eight in ten. About a quarter of those were measured as diffusivities, which we multiplied by our own heat capacities. For 19 oxide and nitride films the median was 0.8 too, but that range was 0.5 to 1.6, and it predicted the changes between one laboratory's films no better than assuming none. In–Zn and In–Ga–Zn oxides read 0.45 to 0.75, and no oxide of Hf or Zr could be checked. Other temperatures are nearly unchecked, and the cold values can be much lower still, as Si₃N₄'s was at 100 K.", "at_300_k_w_per_m_k": 0.783, "along_x_y_and_z_at_300_k_w_per_m_k": [0.783, 0.849, 0.717], "by_temperature_w_per_m_k": {"100 K": 0.408, "150 K": 0.557, "200 K": 0.658, "250 K": 0.73, "300 K": 0.783, "400 K": 0.855, "500 K": 0.899, "600 K": 0.927}}, "dielectric_response": {"method": "Perturbation theory in r²SCAN+rVV10 by our DFT code, on a shifted 2×2×2 mesh, with the ions' part from the harmonic modes at Γ. One soft mode can dominate that part in a cell.", "known_error": "These weren't themselves checked against measurements. In 356 oxide cells both constants were a median 2% above those of a method in VASP, whose static constant erred by about 25% against measured oxides. That one was 1.6 to 1.8 times too high for five of nine films with much La or Zr, and only 0.4 to 0.6 of the four highest measured constants, those of Nb₂O₅, SrTa₂O₆, LaLuO₃ and a bismuth borate.", "electronic_dielectric_constant": 2.97, "static_dielectric_constant": 8.48, "mean_born_charges_e": {"Al": 2.47, "N": -2.2, "O": -1.95, "Si": 3.21, "Y": 3.6}}, "run_times": ["r²SCAN+rVV10 relaxation, perturbation theory with a field and Allen–Feldman sums in our DFT code (96 atoms): 422 s on 16 vCPUs (AMD EPYC)."]}